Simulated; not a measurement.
{"material": "amorphous Si₀.₆Zr₀.₄O₁.₄₅N₀.₃₆ on GaN", "family": "amorphous insulators on GaN and silicon carbide", "design": {"channel": "GaN", "host": "Si", "guest": "Zr", "share": 0.4, "nitrogen": 0.2}, "what": "one periodic stack of amorphous Si₀.₆Zr₀.₄O₁.₄₅N₀.₃₆ and GaN(0001), with two interfaces", "formula": "Ga120Zr16H18N136O65Si24", "method": "Quenched from the melt with the learned potential PET-MAD, and partly relaxed in r²SCAN with the channel's inner planes held. The barriers use this stack's line-up, HSE06 edges for the channel, and dielectric-dependent PBE0 edges for the vibrating glass. The channel is two mirrored halves, whose backs are capped with hydrogen and face each other across a gap.", "check_against_measurements": {"summary": "Barriers for holes were compared with 18 photoemission values from three groups, mostly of simple oxides on GaN. A change of insulator within one group's values was 0.63 eV off, against 1.03 eV for predicting no change, but among the metal oxides alone it was hardly better than predicting no change. Barriers for electrons failed the same check (1.6 eV off, no better than no change), and oxynitrides, the interface's own dipole and the other properties are unchecked.", "properties": {"barrier for holes": {"bar": "missed, with an error in a change of 0.63 eV, where 0.5 was allowed and predicting no change gives 1.03", "least_change_taken_as_resolved": "0.65 eV"}}, "failed": {"barrier for electrons": "an error in a change of 1.63 eV, against a bar of 0.50 and 1.60 for predicting no change"}}, "known_limit": "Against 12 measured cases on GaN and SiC, ten of this method's conduction edges were within about 0.8 eV, as often high as low. MgO's was about 3 eV too low, and that of an oxide of Al and Ti 1.5 eV too high. So a change in the barrier for electrons between insulators was no better than predicting none.", "caveats": ["By our own rule, a cell is partly crystallised if its cations' strongest Bragg peak is over half a perfect crystal's. Glassy ones have 0.15 to 0.4 of it, and some lie between.", "The hybrid's gaps of these glasses can miss those of real films by about 2 eV either way. Silica's is 9.9 eV against a measured 8.9 (Afanas'ev and Stesmans, 2000), and MgO's barriers on GaN are 2.3 eV for holes and 0.1 for electrons, against a measured 1.2 and 2.8 (Supardan and colleagues, 2019)."], "against_photoemission": "This very pair wasn't compared. In the check's SiO₂ on GaN, the barrier for holes is within 0.1 eV of the median of 2 series of measurements (whose values span 1.2 eV). Nitrogen moves the valence edge, and this design may miss by another amount.", "quench_ps": 13.8, "partly_crystallised": false, "strongest_bragg_peak_of_the_cations": 0.214, "barriers_ev": {"electrons": 2.685, "holes": 0.048}, "r2scan_gap_at_one_k_point_ev": 0.916, "largest_force_left_ev_angstrom": 0.108, "structure_from_learned_potential": {"lattice_angstrom": [[9.567, 5.524, 0.0], [-9.567, 5.524, 0.0], [0.0, 0.0, 46.277]], "sites_fractional": [["Ga", 0.0016, 0.5038, 0.6093], ["Ga", 0.1563, 0.8244, 0.6085], ["Ga", 0.9904, 0.9865, 0.6048], ["Ga", 0.1658, 0.3354, 0.6044], ["Ga", 0.332, 0.6663, 0.6055], ["Ga", 0.3325, 0.1658, 0.5997], ["Ga", 0.5124, 0.5081, 0.6054], ["Ga", 0.6667, 0.8387, 0.6032], ["Ga", 0.5032, 0.0027, 0.6093], ["Ga", 0.6655, 0.336, 0.6069], ["Ga", 0.8245, 0.6716, 0.6058], ["Ga", 0.8332, 0.1726, 0.6058], ["N", 0.1671, 0.6666, 0.5923], ["N", 0.3318, 0.9965, 0.5957], ["N", 0.1627, 0.164, 0.594], ["N", 0.3379, 0.4989, 0.5935], ["N", 0.4966, 0.8362, 0.5931], ["N", 0.4983, 0.3329, 0.5919], ["N", 0.6651, 0.6755, 0.589], ["N", 0.8341, 0.0065, 0.5912], ["N", 0.6637, 0.168, 0.5927], ["N", 0.8334, 0.5042, 0.5947], ["N", 0.0056, 0.8323, 0.5893], ["N", 0.0016, 0.339, 0.592], ["Ga", 0.1658, 0.6665, 0.5505], ["Ga", 0.3326, 0.9964, 0.5506], ["Ga", 0.1644, 0.1659, 0.5495], ["Ga", 0.3347, 0.5005, 0.5502], ["Ga", 0.4994, 0.8338, 0.5503], ["Ga", 0.5017, 0.3348, 0.5493], ["Ga", 0.6675, 0.6682, 0.5485], ["Ga", 0.8335, 0.001, 0.5496], ["Ga", 0.6661, 0.1664, 0.5505], ["Ga", 0.8346, 0.5014, 0.5512], ["Ga", 0.0011, 0.8329, 0.549], ["Ga", 0.9995, 0.3348, 0.5501], ["N", 0.0, 0.5, 0.5363], ["N", 0.1667, 0.8333, 0.5363], ["N", 0.0, 0.0, 0.5363], ["N", 0.1667, 0.3333, 0.5363], ["N", 0.3333, 0.6667, 0.5363], ["N", 0.3333, 0.1667, 0.5363], ["N", 0.5, 0.5, 0.5363], ["N", 0.6667, 0.8333, 0.5363], ["N", 0.5, 0.0, 0.5363], ["N", 0.6667, 0.3333, 0.5363], ["N", 0.8333, 0.6667, 0.5363], ["N", 0.8333, 0.1667, 0.5363], ["Ga", 0.0, 0.5, 0.4941], ["Ga", 0.1667, 0.8333, 0.4941], ["Ga", 0.0, 0.0, 0.4941], ["Ga", 0.1667, 0.3333, 0.4941], ["Ga", 0.3333, 0.6667, 0.4941], ["Ga", 0.3333, 0.1667, 0.4941], ["Ga", 0.5, 0.5, 0.4941], ["Ga", 0.6667, 0.8333, 0.4941], ["Ga", 0.5, 0.0, 0.4941], ["Ga", 0.6667, 0.3333, 0.4941], ["Ga", 0.8333, 0.6667, 0.4941], ["Ga", 0.8333, 0.1667, 0.4941], ["N", 0.1667, 0.6667, 0.4802], ["N", 0.3333, 1.0, 0.4802], ["N", 0.1667, 0.1667, 0.4802], ["N", 0.3333, 0.5, 0.4802], ["N", 0.5, 0.8333, 0.4802], ["N", 0.5, 0.3333, 0.4802], ["N", 0.6667, 0.6667, 0.4802], ["N", 0.8333, 1.0, 0.4802], ["N", 0.6667, 0.1667, 0.4802], ["N", 0.8333, 0.5, 0.4802], ["N", 0.0, 0.8333, 0.4802], ["N", 1.0, 0.3333, 0.4802], ["Ga", 0.1667, 0.6667, 0.4379], ["Ga", 0.3333, 1.0, 0.4379], ["Ga", 0.1667, 0.1667, 0.4379], ["Ga", 0.3333, 0.5, 0.4379], ["Ga", 0.5, 0.8333, 0.4379], ["Ga", 0.5, 0.3333, 0.4379], ["Ga", 0.6667, 0.6667, 0.4379], ["Ga", 0.8333, 1.0, 0.4379], ["Ga", 0.6667, 0.1667, 0.4379], ["Ga", 0.8333, 0.5, 0.4379], ["Ga", 0.0, 0.8333, 0.4379], ["Ga", 1.0, 0.3333, 0.4379], ["N", 0.0, 0.5, 0.4241], ["N", 0.1667, 0.8333, 0.4241], ["N", 0.0, 0.0, 0.4241], ["N", 0.1667, 0.3333, 0.4241], ["N", 0.3333, 0.6667, 0.4241], ["N", 0.3333, 0.1667, 0.4241], ["N", 0.5, 0.5, 0.4241], ["N", 0.6667, 0.8333, 0.4241], ["N", 0.5, 0.0, 0.4241], ["N", 0.6667, 0.3333, 0.4241], ["N", 0.8333, 0.6667, 0.4241], ["N", 0.8333, 0.1667, 0.4241], ["Ga", 0.0, 0.5, 0.3818], ["Ga", 0.1667, 0.8333, 0.3818], ["Ga", 0.0, 0.0, 0.3818], ["Ga", 0.1667, 0.3333, 0.3818], ["Ga", 0.3333, 0.6667, 0.3818], ["Ga", 0.3333, 0.1667, 0.3818], ["Ga", 0.5, 0.5, 0.3818], ["Ga", 0.6667, 0.8333, 0.3818], ["Ga", 0.5, 0.0, 0.3818], ["Ga", 0.6667, 0.3333, 0.3818], ["Ga", 0.8333, 0.6667, 0.3818], ["Ga", 0.8333, 0.1667, 0.3818], ["N", 0.1667, 0.6667, 0.368], ["N", 0.3333, 1.0, 0.368], ["N", 0.1667, 0.1667, 0.368], ["N", 0.3333, 0.5, 0.368], ["N", 0.5, 0.8333, 0.368], ["N", 0.5, 0.3333, 0.368], ["N", 0.6667, 0.6667, 0.368], ["N", 0.8333, 1.0, 0.368], ["N", 0.6667, 0.1667, 0.368], ["N", 0.8333, 0.5, 0.368], ["N", 0.0, 0.8333, 0.368], ["N", 1.0, 0.3333, 0.368], ["H", 0.3333, 1.0, 0.3459], ["H", 0.1667, 0.1667, 0.3459], ["H", 0.3333, 0.5, 0.3459], ["H", 0.5, 0.8333, 0.3459], ["H", 0.6667, 0.6667, 0.3459], ["H", 0.6667, 0.1667, 0.3459], ["H", 0.8333, 0.5, 0.3459], ["H", 0.0, 0.8333, 0.3459], ["H", 1.0, 0.3333, 0.3459], ["Ga", 0.0046, 0.5081, 0.9993], ["Ga", 0.1696, 0.8362, 0.9987], ["Ga", 0.0003, 0.0067, 0.9996], ["Ga", 0.1707, 0.3369, 0.999], ["Ga", 0.3305, 0.6705, 0.9995], ["Ga", 0.3356, 0.1723, 0.9984], ["Ga", 0.4997, 0.5096, 0.0008], ["Ga", 0.6692, 0.8384, 0.0012], ["Ga", 0.5073, 0.0039, 0.0014], ["Ga", 0.6692, 0.338, 0.0049], ["Ga", 0.8266, 0.6645, 0.9978], ["Ga", 0.8425, 0.1772, 0.0021], ["N", 0.1684, 0.6728, 0.0153], ["N", 0.3392, 0.0068, 0.0121], ["N", 0.1708, 0.1712, 0.0136], ["N", 0.3323, 0.5036, 0.0142], ["N", 0.4991, 0.8354, 0.0138], ["N", 0.501, 0.341, 0.0137], ["N", 0.6673, 0.6713, 0.015], ["N", 0.8343, 0.0065, 0.0146], ["N", 0.6704, 0.1698, 0.0155], ["N", 0.8365, 0.5058, 0.0139], ["N", 0.998, 0.8352, 0.0109], ["N", 0.0089, 0.3426, 0.0139], ["Ga", 0.1672, 0.6675, 0.0563], ["Ga", 0.3337, 0.0008, 0.0554], ["Ga", 0.1675, 0.1677, 0.0557], ["Ga", 0.3328, 0.5004, 0.0561], ["Ga", 0.4993, 0.8327, 0.0562], ["Ga", 0.4989, 0.3342, 0.0563], ["Ga", 0.6671, 0.6669, 0.0564], ["Ga", 0.8335, 0.0006, 0.0565], ["Ga", 0.6671, 0.1662, 0.0573], ["Ga", 0.8354, 0.5024, 0.0562], ["Ga", 0.9996, 0.8331, 0.0548], ["Ga", 0.0023, 0.3356, 0.0561], ["N", 0.0, 0.5, 0.07], ["N", 0.1667, 0.8333, 0.07], ["N", 0.0, 0.0, 0.07], ["N", 0.1667, 0.3333, 0.07], ["N", 0.3333, 0.6667, 0.07], ["N", 0.3333, 0.1667, 0.07], ["N", 0.5, 0.5, 0.07], ["N", 0.6667, 0.8333, 0.07], ["N", 0.5, 0.0, 0.07], ["N", 0.6667, 0.3333, 0.07], ["N", 0.8333, 0.6667, 0.07], ["N", 0.8333, 0.1667, 0.07], ["Ga", 0.0, 0.5, 0.1122], ["Ga", 0.1667, 0.8333, 0.1122], ["Ga", 0.0, 0.0, 0.1122], ["Ga", 0.1667, 0.3333, 0.1122], ["Ga", 0.3333, 0.6667, 0.1122], ["Ga", 0.3333, 0.1667, 0.1122], ["Ga", 0.5, 0.5, 0.1122], ["Ga", 0.6667, 0.8333, 0.1122], ["Ga", 0.5, 0.0, 0.1122], ["Ga", 0.6667, 0.3333, 0.1122], ["Ga", 0.8333, 0.6667, 0.1122], ["Ga", 0.8333, 0.1667, 0.1122], ["N", 0.1667, 0.6667, 0.1261], ["N", 0.3333, 1.0, 0.1261], ["N", 0.1667, 0.1667, 0.1261], ["N", 0.3333, 0.5, 0.1261], ["N", 0.5, 0.8333, 0.1261], ["N", 0.5, 0.3333, 0.1261], ["N", 0.6667, 0.6667, 0.1261], ["N", 0.8333, 1.0, 0.1261], ["N", 0.6667, 0.1667, 0.1261], ["N", 0.8333, 0.5, 0.1261], ["N", 0.0, 0.8333, 0.1261], ["N", 1.0, 0.3333, 0.1261], ["Ga", 0.1667, 0.6667, 0.1684], ["Ga", 0.3333, 1.0, 0.1684], ["Ga", 0.1667, 0.1667, 0.1684], ["Ga", 0.3333, 0.5, 0.1684], ["Ga", 0.5, 0.8333, 0.1684], ["Ga", 0.5, 0.3333, 0.1684], ["Ga", 0.6667, 0.6667, 0.1684], ["Ga", 0.8333, 1.0, 0.1684], ["Ga", 0.6667, 0.1667, 0.1684], ["Ga", 0.8333, 0.5, 0.1684], ["Ga", 0.0, 0.8333, 0.1684], ["Ga", 1.0, 0.3333, 0.1684], ["N", 0.0, 0.5, 0.1822], ["N", 0.1667, 0.8333, 0.1822], ["N", 0.0, 0.0, 0.1822], ["N", 0.1667, 0.3333, 0.1822], ["N", 0.3333, 0.6667, 0.1822], ["N", 0.3333, 0.1667, 0.1822], ["N", 0.5, 0.5, 0.1822], ["N", 0.6667, 0.8333, 0.1822], ["N", 0.5, 0.0, 0.1822], ["N", 0.6667, 0.3333, 0.1822], ["N", 0.8333, 0.6667, 0.1822], ["N", 0.8333, 0.1667, 0.1822], ["Ga", 0.0, 0.5, 0.2245], ["Ga", 0.1667, 0.8333, 0.2245], ["Ga", 0.0, 0.0, 0.2245], ["Ga", 0.1667, 0.3333, 0.2245], ["Ga", 0.3333, 0.6667, 0.2245], ["Ga", 0.3333, 0.1667, 0.2245], ["Ga", 0.5, 0.5, 0.2245], ["Ga", 0.6667, 0.8333, 0.2245], ["Ga", 0.5, 0.0, 0.2245], ["Ga", 0.6667, 0.3333, 0.2245], ["Ga", 0.8333, 0.6667, 0.2245], ["Ga", 0.8333, 0.1667, 0.2245], ["N", 0.1667, 0.6667, 0.2383], ["N", 0.3333, 1.0, 0.2383], ["N", 0.1667, 0.1667, 0.2383], ["N", 0.3333, 0.5, 0.2383], ["N", 0.5, 0.8333, 0.2383], ["N", 0.5, 0.3333, 0.2383], ["N", 0.6667, 0.6667, 0.2383], ["N", 0.8333, 1.0, 0.2383], ["N", 0.6667, 0.1667, 0.2383], ["N", 0.8333, 0.5, 0.2383], ["N", 0.0, 0.8333, 0.2383], ["N", 1.0, 0.3333, 0.2383], ["H", 0.3333, 1.0, 0.2604], ["H", 0.1667, 0.1667, 0.2604], ["H", 0.3333, 0.5, 0.2604], ["H", 0.5, 0.8333, 0.2604], ["H", 0.6667, 0.6667, 0.2604], ["H", 0.6667, 0.1667, 0.2604], ["H", 0.8333, 0.5, 0.2604], ["H", 0.0, 0.8333, 0.2604], ["H", 1.0, 0.3333, 0.2604], ["O", 0.5864, 0.3848, 0.8437], ["O", 0.5324, 0.8624, 0.9146], ["O", 0.372, 0.791, 0.7055], ["Zr", 0.7725, 0.7881, 0.8245], ["Si", 0.891, 0.4961, 0.781], ["Zr", 0.8196, 0.2755, 0.8854], ["O", 0.8249, 0.452, 0.7477], ["O", 0.4959, 0.9466, 0.7818], ["Si", 0.4863, 0.0874, 0.7743], ["N", 0.0385, 0.5266, 0.6498], ["N", 0.6682, 0.8269, 0.9609], ["O", 0.8522, 0.1431, 0.8601], ["Si", 0.5378, 0.6176, 0.7226], ["Si", 0.1773, 0.5316, 0.7776], ["N", 0.492, 0.39, 0.9006], ["O", 0.811, 0.4418, 0.8791], ["O", 0.6423, 0.3072, 0.6467], ["Zr", 0.6581, 0.8964, 0.775], ["O", 0.8221, 0.8402, 0.7817], ["N", 0.9116, 0.7181, 0.8945], ["O", 0.51, 0.1777, 0.8032], ["O", 0.7932, 0.0536, 0.9225], ["O", 0.1108, 0.6829, 0.6991], ["N", 0.407, 0.4588, 0.7325], ["Si", 0.414, 0.4684, 0.8842], ["O", 0.0854, 0.0015, 0.7643], ["O", 0.1917, 0.36, 0.9565], ["Si", 0.3545, 0.4021, 0.7668], ["Si", 0.8361, 0.7172, 0.704], ["Si", 0.8548, 0.1059, 0.715], ["O", 0.3266, 0.6422, 0.6456], ["O", 0.9684, 0.0516, 0.6458], ["N", 0.5751, 0.7656, 0.8117], ["Zr", 0.7104, 0.549, 0.8762], ["N", 0.3008, 0.6447, 0.9588], ["O", 0.8562, 0.2383, 0.9629], ["Si", 0.6502, 0.6779, 0.9464], ["Zr", 0.398, 0.8248, 0.8215], ["Si", 0.0646, 0.7209, 0.8885], ["N", 0.2771, 0.6223, 0.8062], ["O", 0.1473, 0.8763, 0.8723], ["O", 0.3701, 0.7065, 0.8608], ["Si", 0.633, 0.3037, 0.8229], ["Zr", 0.5148, 0.3546, 0.9416], ["Si", 0.986, 0.2011, 0.6608], ["N", 0.8634, 0.6225, 0.679], ["O", 0.2084, 0.4043, 0.7709], ["O", 0.9199, 0.7981, 0.7325], ["O", 0.0092, 0.4504, 0.7831], ["O", 0.4679, 0.4888, 0.7912], ["N", 0.4837, 0.5268, 0.9577], ["O", 0.8766, 0.8116, 0.6331], ["O", 0.1412, 0.3425, 0.6473], ["Zr", 0.2598, 0.3309, 0.7015], ["Zr", 0.0061, 0.1787, 0.9317], ["O", 0.1976, 0.8244, 0.9603], ["O", 0.6808, 0.8644, 0.644], ["Si", 0.6494, 0.9379, 0.9389], ["O", 0.3343, 0.5217, 0.9102], ["O", 0.6974, 0.0095, 0.6946], ["O", 0.4133, 0.3633, 0.6748], ["O", 0.6765, 0.2183, 0.9173], ["Zr", 0.6867, 0.1784, 0.6715], ["Zr", 0.1796, 0.5433, 0.8803], ["O", 0.5984, 0.0347, 0.9603], ["Si", 0.9247, 0.9198, 0.754], ["Zr", 0.6231, 0.4532, 0.6741], ["Zr", 0.5771, 0.7948, 0.8785], ["Si", 0.1791, 0.5143, 0.6609], ["O", 0.0014, 0.0646, 0.963], ["O", 0.2534, 0.8763, 0.8159], ["O", 0.8073, 0.6414, 0.8371], ["O", 0.8203, 0.2387, 0.7171], ["O", 0.6975, 0.2202, 0.8417], ["O", 0.3421, 0.0387, 0.7571], ["Zr", 0.4147, 0.5592, 0.825], ["Zr", 0.0578, 0.7672, 0.8267], ["O", 0.9689, 0.6589, 0.7899], ["O", 0.655, 0.3062, 0.9648], ["O", 0.9939, 0.9094, 0.8328], ["O", 0.0725, 0.6292, 0.8583], ["O", 0.7507, 0.622, 0.96], ["Si", 0.1656, 0.6735, 0.9476], ["O", 0.7615, 0.0558, 0.8054], ["N", 0.0064, 0.186, 0.6955], ["O", 0.6743, 0.5951, 0.7141], ["O", 0.5271, 0.0033, 0.6503], ["O", 0.0183, 0.5493, 0.961], ["O", 0.3134, 0.2429, 0.773], ["O", 0.0207, 0.3573, 0.8994], ["O", 0.2089, 0.6266, 0.7482], ["Si", 0.7275, 0.0872, 0.8371], ["O", 0.6546, 0.6916, 0.9117], ["O", 0.63, 0.5399, 0.6364], ["N", 0.8481, 0.2066, 0.6465], ["O", 0.8274, 0.8485, 0.6881], ["O", 0.5225, 0.6639, 0.6896], ["Si", 0.2417, 0.1062, 0.7529], ["O", 0.3547, 0.2025, 0.959], ["Zr", 0.9843, 0.9211, 0.8785], ["Si", 0.705, 0.2037, 0.9504], ["Si", 0.3256, 0.5161, 0.9466], ["O", 0.7807, 0.8698, 0.8645], ["O", 0.281, 0.424, 0.8613], ["Si", 0.7299, 0.3035, 0.7323], ["O", 0.5742, 0.7435, 0.7443], ["O", 0.6549, 0.3116, 0.7021], ["O", 0.237, 0.1581, 0.7205], ["O", 0.1139, 0.7975, 0.6471], ["O", 0.6165, 0.1812, 0.7525], ["O", 0.581, 0.9553, 0.8499], ["O", 0.0619, 0.0944, 0.9018], ["Si", 0.8327, 0.8909, 0.6554], ["Si", 0.2239, 0.6472, 0.7137], ["N", 0.5422, 0.5988, 0.8626], ["Zr", 0.5189, 0.832, 0.6781], ["Si", 0.0277, 0.6601, 0.6684], ["N", 0.8453, 0.0111, 0.7434], ["N", 0.1536, 0.6684, 0.9105], ["O", 0.7582, 0.4014, 0.8009], ["N", 0.2098, 0.5036, 0.6958]]}, "structure_after_r2scan": {"lattice_angstrom": [[9.567, 5.524, 0.0], [-9.567, 5.524, 0.0], [0.0, 0.0, 46.277]], "sites_fractional": [["Ga", 0.0014, 0.4983, 0.6093], ["Ga", 0.1541, 0.8186, 0.6091], ["Ga", 0.9883, 0.9802, 0.6051], ["Ga", 0.1643, 0.3297, 0.6048], ["Ga", 0.3305, 0.6611, 0.606], ["Ga", 0.3313, 0.1615, 0.6005], ["Ga", 0.5112, 0.502, 0.6057], ["Ga", 0.6649, 0.8334, 0.6034], ["Ga", 0.5011, 0.9969, 0.6095], ["Ga", 0.6643, 0.3302, 0.6073], ["Ga", 0.8186, 0.6614, 0.6069], ["Ga", 0.832, 0.1674, 0.6062], ["N", 0.1668, 0.6624, 0.5924], ["N", 0.3303, 0.992, 0.5957], ["N", 0.1614, 0.1593, 0.5939], ["N", 0.3365, 0.4939, 0.5936], ["N", 0.4951, 0.8308, 0.5931], ["N", 0.4974, 0.3277, 0.5919], ["N", 0.6634, 0.6705, 0.5892], ["N", 0.8328, 0.001, 0.5913], ["N", 0.6626, 0.1626, 0.5928], ["N", 0.8328, 0.4986, 0.5947], ["N", 0.0044, 0.8277, 0.5897], ["N", 0.0009, 0.334, 0.5921], ["Ga", 0.1658, 0.6662, 0.5508], ["Ga", 0.3324, 0.9957, 0.5509], ["Ga", 0.1643, 0.1653, 0.5498], ["Ga", 0.3346, 0.4999, 0.5505], ["Ga", 0.4991, 0.8332, 0.5505], ["Ga", 0.5014, 0.3341, 0.5495], ["Ga", 0.6676, 0.6678, 0.5487], ["Ga", 0.8333, 0.0006, 0.5498], ["Ga", 0.666, 0.1658, 0.5507], ["Ga", 0.8345, 0.501, 0.5515], ["Ga", 0.0009, 0.8324, 0.5494], ["Ga", 0.9993, 0.3342, 0.5503], ["N", 0.0, 0.5, 0.5363], ["N", 0.1667, 0.8333, 0.5363], ["N", 0.0, 0.0, 0.5363], ["N", 0.1667, 0.3333, 0.5363], ["N", 0.3333, 0.6667, 0.5363], ["N", 0.3333, 0.1667, 0.5363], ["N", 0.5, 0.5, 0.5363], ["N", 0.6667, 0.8333, 0.5363], ["N", 0.5, 0.0, 0.5363], ["N", 0.6667, 0.3333, 0.5363], ["N", 0.8333, 0.6667, 0.5363], ["N", 0.8333, 0.1667, 0.5363], ["Ga", 0.0, 0.5, 0.4941], ["Ga", 0.1667, 0.8333, 0.4941], ["Ga", 0.0, 0.0, 0.4941], ["Ga", 0.1667, 0.3333, 0.4941], ["Ga", 0.3333, 0.6667, 0.4941], ["Ga", 0.3333, 0.1667, 0.4941], ["Ga", 0.5, 0.5, 0.4941], ["Ga", 0.6667, 0.8333, 0.4941], ["Ga", 0.5, 0.0, 0.4941], ["Ga", 0.6667, 0.3333, 0.4941], ["Ga", 0.8333, 0.6667, 0.4941], ["Ga", 0.8333, 0.1667, 0.4941], ["N", 0.1667, 0.6667, 0.4802], ["N", 0.3333, 1.0, 0.4802], ["N", 0.1667, 0.1667, 0.4802], ["N", 0.3333, 0.5, 0.4802], ["N", 0.5, 0.8333, 0.4802], ["N", 0.5, 0.3333, 0.4802], ["N", 0.6667, 0.6667, 0.4802], ["N", 0.8333, 1.0, 0.4802], ["N", 0.6667, 0.1667, 0.4802], ["N", 0.8333, 0.5, 0.4802], ["N", 0.0, 0.8333, 0.4802], ["N", 1.0, 0.3333, 0.4802], ["Ga", 0.1667, 0.6667, 0.4379], ["Ga", 0.3333, 1.0, 0.4379], ["Ga", 0.1667, 0.1667, 0.4379], ["Ga", 0.3333, 0.5, 0.4379], ["Ga", 0.5, 0.8333, 0.4379], ["Ga", 0.5, 0.3333, 0.4379], ["Ga", 0.6667, 0.6667, 0.4379], ["Ga", 0.8333, 1.0, 0.4379], ["Ga", 0.6667, 0.1667, 0.4379], ["Ga", 0.8333, 0.5, 0.4379], ["Ga", 0.0, 0.8333, 0.4379], ["Ga", 1.0, 0.3333, 0.4379], ["N", 0.0, 0.5, 0.4241], ["N", 0.1667, 0.8333, 0.4241], ["N", 0.0, 0.0, 0.4241], ["N", 0.1667, 0.3333, 0.4241], ["N", 0.3333, 0.6667, 0.4241], ["N", 0.3333, 0.1667, 0.4241], ["N", 0.5, 0.5, 0.4241], ["N", 0.6667, 0.8333, 0.4241], ["N", 0.5, 0.0, 0.4241], ["N", 0.6667, 0.3333, 0.4241], ["N", 0.8333, 0.6667, 0.4241], ["N", 0.8333, 0.1667, 0.4241], ["Ga", 0.0, 0.5, 0.3818], ["Ga", 0.1667, 0.8333, 0.3818], ["Ga", 0.0, 0.0, 0.3818], ["Ga", 0.1667, 0.3333, 0.3818], ["Ga", 0.3333, 0.6667, 0.3818], ["Ga", 0.3333, 0.1667, 0.3818], ["Ga", 0.5, 0.5, 0.3818], ["Ga", 0.6667, 0.8333, 0.3818], ["Ga", 0.5, 0.0, 0.3818], ["Ga", 0.6667, 0.3333, 0.3818], ["Ga", 0.8333, 0.6667, 0.3818], ["Ga", 0.8333, 0.1667, 0.3818], ["N", 0.1667, 0.6667, 0.368], ["N", 0.3333, 1.0, 0.368], ["N", 0.1667, 0.1667, 0.368], ["N", 0.3333, 0.5, 0.368], ["N", 0.5, 0.8333, 0.368], ["N", 0.5, 0.3333, 0.368], ["N", 0.6667, 0.6667, 0.368], ["N", 0.8333, 1.0, 0.368], ["N", 0.6667, 0.1667, 0.368], ["N", 0.8333, 0.5, 0.368], ["N", 0.0, 0.8333, 0.368], ["N", 1.0, 0.3333, 0.368], ["H", 0.3333, 1.0, 0.3459], ["H", 0.1667, 0.1667, 0.3459], ["H", 0.3333, 0.5, 0.3459], ["H", 0.5, 0.8333, 0.3459], ["H", 0.6667, 0.6667, 0.3459], ["H", 0.6667, 0.1667, 0.3459], ["H", 0.8333, 0.5, 0.3459], ["H", 0.0, 0.8333, 0.3459], ["H", 1.0, 0.3333, 0.3459], ["Ga", 0.0028, 0.5047, 0.9995], ["Ga", 0.1681, 0.832, 0.9979], ["Ga", 0.9989, 0.0041, 0.9999], ["Ga", 0.1686, 0.3335, 0.9987], ["Ga", 0.3283, 0.6661, 0.9991], ["Ga", 0.3344, 0.1699, 0.9987], ["Ga", 0.498, 0.5065, 0.0007], ["Ga", 0.6677, 0.8364, 0.001], ["Ga", 0.5058, 0.0009, 0.001], ["Ga", 0.6682, 0.335, 0.005], ["Ga", 0.8249, 0.6623, 0.9978], ["Ga", 0.8408, 0.1739, 0.0019], ["N", 0.1674, 0.67, 0.0151], ["N", 0.3371, 0.0033, 0.0119], ["N", 0.1697, 0.1691, 0.0137], ["N", 0.3308, 0.5004, 0.0142], ["N", 0.4971, 0.8325, 0.0137], ["N", 0.5003, 0.3387, 0.014], ["N", 0.6657, 0.669, 0.015], ["N", 0.8326, 0.0039, 0.0148], ["N", 0.6689, 0.1667, 0.0156], ["N", 0.8354, 0.5038, 0.014], ["N", 0.9975, 0.8327, 0.0109], ["N", 0.0072, 0.3395, 0.0139], ["Ga", 0.1672, 0.6673, 0.056], ["Ga", 0.3334, 0.0002, 0.0551], ["Ga", 0.1673, 0.1677, 0.0557], ["Ga", 0.3325, 0.5, 0.0559], ["Ga", 0.4989, 0.8324, 0.0559], ["Ga", 0.4988, 0.3342, 0.0562], ["Ga", 0.6668, 0.6667, 0.0563], ["Ga", 0.8332, 0.0003, 0.0564], ["Ga", 0.6669, 0.1657, 0.0572], ["Ga", 0.8353, 0.5023, 0.0561], ["Ga", 0.9996, 0.8328, 0.0546], ["Ga", 0.0022, 0.3352, 0.0559], ["N", 0.0, 0.5, 0.07], ["N", 0.1667, 0.8333, 0.07], ["N", 0.0, 0.0, 0.07], ["N", 0.1667, 0.3333, 0.07], ["N", 0.3333, 0.6667, 0.07], ["N", 0.3333, 0.1667, 0.07], ["N", 0.5, 0.5, 0.07], ["N", 0.6667, 0.8333, 0.07], ["N", 0.5, 0.0, 0.07], ["N", 0.6667, 0.3333, 0.07], ["N", 0.8333, 0.6667, 0.07], ["N", 0.8333, 0.1667, 0.07], ["Ga", 0.0, 0.5, 0.1122], ["Ga", 0.1667, 0.8333, 0.1122], ["Ga", 0.0, 0.0, 0.1122], ["Ga", 0.1667, 0.3333, 0.1122], ["Ga", 0.3333, 0.6667, 0.1122], ["Ga", 0.3333, 0.1667, 0.1122], ["Ga", 0.5, 0.5, 0.1122], ["Ga", 0.6667, 0.8333, 0.1122], ["Ga", 0.5, 0.0, 0.1122], ["Ga", 0.6667, 0.3333, 0.1122], ["Ga", 0.8333, 0.6667, 0.1122], ["Ga", 0.8333, 0.1667, 0.1122], ["N", 0.1667, 0.6667, 0.1261], ["N", 0.3333, 1.0, 0.1261], ["N", 0.1667, 0.1667, 0.1261], ["N", 0.3333, 0.5, 0.1261], ["N", 0.5, 0.8333, 0.1261], ["N", 0.5, 0.3333, 0.1261], ["N", 0.6667, 0.6667, 0.1261], ["N", 0.8333, 1.0, 0.1261], ["N", 0.6667, 0.1667, 0.1261], ["N", 0.8333, 0.5, 0.1261], ["N", 0.0, 0.8333, 0.1261], ["N", 1.0, 0.3333, 0.1261], ["Ga", 0.1667, 0.6667, 0.1684], ["Ga", 0.3333, 1.0, 0.1684], ["Ga", 0.1667, 0.1667, 0.1684], ["Ga", 0.3333, 0.5, 0.1684], ["Ga", 0.5, 0.8333, 0.1684], ["Ga", 0.5, 0.3333, 0.1684], ["Ga", 0.6667, 0.6667, 0.1684], ["Ga", 0.8333, 1.0, 0.1684], ["Ga", 0.6667, 0.1667, 0.1684], ["Ga", 0.8333, 0.5, 0.1684], ["Ga", 0.0, 0.8333, 0.1684], ["Ga", 1.0, 0.3333, 0.1684], ["N", 0.0, 0.5, 0.1822], ["N", 0.1667, 0.8333, 0.1822], ["N", 0.0, 0.0, 0.1822], ["N", 0.1667, 0.3333, 0.1822], ["N", 0.3333, 0.6667, 0.1822], ["N", 0.3333, 0.1667, 0.1822], ["N", 0.5, 0.5, 0.1822], ["N", 0.6667, 0.8333, 0.1822], ["N", 0.5, 0.0, 0.1822], ["N", 0.6667, 0.3333, 0.1822], ["N", 0.8333, 0.6667, 0.1822], ["N", 0.8333, 0.1667, 0.1822], ["Ga", 0.0, 0.5, 0.2245], ["Ga", 0.1667, 0.8333, 0.2245], ["Ga", 0.0, 0.0, 0.2245], ["Ga", 0.1667, 0.3333, 0.2245], ["Ga", 0.3333, 0.6667, 0.2245], ["Ga", 0.3333, 0.1667, 0.2245], ["Ga", 0.5, 0.5, 0.2245], ["Ga", 0.6667, 0.8333, 0.2245], ["Ga", 0.5, 0.0, 0.2245], ["Ga", 0.6667, 0.3333, 0.2245], ["Ga", 0.8333, 0.6667, 0.2245], ["Ga", 0.8333, 0.1667, 0.2245], ["N", 0.1667, 0.6667, 0.2383], ["N", 0.3333, 1.0, 0.2383], ["N", 0.1667, 0.1667, 0.2383], ["N", 0.3333, 0.5, 0.2383], ["N", 0.5, 0.8333, 0.2383], ["N", 0.5, 0.3333, 0.2383], ["N", 0.6667, 0.6667, 0.2383], ["N", 0.8333, 1.0, 0.2383], ["N", 0.6667, 0.1667, 0.2383], ["N", 0.8333, 0.5, 0.2383], ["N", 0.0, 0.8333, 0.2383], ["N", 1.0, 0.3333, 0.2383], ["H", 0.3333, 1.0, 0.2604], ["H", 0.1667, 0.1667, 0.2604], ["H", 0.3333, 0.5, 0.2604], ["H", 0.5, 0.8333, 0.2604], ["H", 0.6667, 0.6667, 0.2604], ["H", 0.6667, 0.1667, 0.2604], ["H", 0.8333, 0.5, 0.2604], ["H", 0.0, 0.8333, 0.2604], ["H", 1.0, 0.3333, 0.2604], ["O", 0.5769, 0.3554, 0.8425], ["O", 0.5277, 0.8555, 0.9136], ["O", 0.3703, 0.7722, 0.7063], ["Zr", 0.763, 0.7667, 0.8236], ["Si", 0.8846, 0.4691, 0.7805], ["Zr", 0.8103, 0.2484, 0.8852], ["O", 0.817, 0.4289, 0.7473], ["O", 0.4864, 0.9216, 0.781], ["Si", 0.4752, 0.0607, 0.7731], ["N", 0.038, 0.5153, 0.6497], ["N", 0.6635, 0.823, 0.9608], ["O", 0.8425, 0.1162, 0.8601], ["Si", 0.5318, 0.596, 0.7216], ["Si", 0.1699, 0.5057, 0.7776], ["N", 0.4895, 0.3761, 0.9005], ["O", 0.8065, 0.4148, 0.8765], ["O", 0.6411, 0.2939, 0.6466], ["Zr", 0.6481, 0.8729, 0.7743], ["O", 0.814, 0.8183, 0.781], ["N", 0.8969, 0.6891, 0.8923], ["O", 0.4988, 0.1509, 0.8021], ["O", 0.7861, 0.0517, 0.9221], ["O", 0.1095, 0.6671, 0.6993], ["N", 0.4039, 0.4347, 0.7313], ["Si", 0.4063, 0.4488, 0.8839], ["O", 0.0782, 0.9831, 0.7638], ["O", 0.1886, 0.3513, 0.9567], ["Si", 0.3509, 0.3788, 0.7658], ["Si", 0.8324, 0.7007, 0.7036], ["Si", 0.8473, 0.0855, 0.7146], ["O", 0.3255, 0.6321, 0.6461], ["O", 0.9648, 0.0399, 0.646], ["N", 0.5637, 0.7399, 0.8105], ["Zr", 0.7019, 0.5176, 0.8728], ["N", 0.2971, 0.6353, 0.9586], ["O", 0.8519, 0.2314, 0.9629], ["Si", 0.645, 0.6727, 0.9465], ["Zr", 0.389, 0.798, 0.8215], ["Si", 0.0531, 0.6963, 0.8877], ["N", 0.2633, 0.5905, 0.8074], ["O", 0.1361, 0.8534, 0.8724], ["O", 0.3624, 0.6845, 0.8607], ["Si", 0.624, 0.2744, 0.8216], ["Zr", 0.5153, 0.3487, 0.9415], ["Si", 0.981, 0.1887, 0.661], ["N", 0.8621, 0.6073, 0.6789], ["O", 0.206, 0.3826, 0.7699], ["O", 0.9141, 0.7787, 0.7324], ["O", 0.0008, 0.4202, 0.7821], ["O", 0.4629, 0.4626, 0.7906], ["N", 0.4809, 0.5198, 0.9579], ["O", 0.8782, 0.8009, 0.6339], ["O", 0.1375, 0.3303, 0.6474], ["Zr", 0.2563, 0.31, 0.7004], ["Zr", 0.002, 0.1671, 0.9308], ["O", 0.1911, 0.8123, 0.9595], ["O", 0.6779, 0.8503, 0.6439], ["Si", 0.6424, 0.9313, 0.9382], ["O", 0.3286, 0.5057, 0.91], ["O", 0.6917, 0.9899, 0.6937], ["O", 0.409, 0.3439, 0.6728], ["O", 0.6699, 0.2142, 0.9173], ["Zr", 0.6804, 0.1611, 0.6718], ["Zr", 0.1714, 0.5218, 0.8791], ["O", 0.5934, 0.029, 0.96], ["Si", 0.9169, 0.9002, 0.7537], ["Zr", 0.6196, 0.4378, 0.6738], ["Zr", 0.57, 0.7725, 0.879], ["Si", 0.1771, 0.5015, 0.6611], ["O", 0.9958, 0.0601, 0.9635], ["O", 0.2456, 0.8507, 0.8154], ["O", 0.7941, 0.6158, 0.8343], ["O", 0.8087, 0.2167, 0.7161], ["O", 0.6863, 0.1907, 0.8408], ["O", 0.3314, 0.0115, 0.7556], ["Zr", 0.407, 0.5334, 0.8239], ["Zr", 0.0499, 0.7443, 0.8259], ["O", 0.9637, 0.6312, 0.7895], ["O", 0.6528, 0.3003, 0.9653], ["O", 0.9834, 0.8835, 0.8323], ["O", 0.0641, 0.6067, 0.8577], ["O", 0.748, 0.6201, 0.9604], ["Si", 0.1603, 0.6612, 0.9468], ["O", 0.7553, 0.0274, 0.8054], ["N", 0.0008, 0.1705, 0.6956], ["O", 0.6703, 0.5764, 0.7132], ["O", 0.5218, 0.9886, 0.65], ["O", 0.0143, 0.5389, 0.9611], ["O", 0.3093, 0.2194, 0.7713], ["O", 0.0128, 0.3353, 0.8991], ["O", 0.2037, 0.6054, 0.7487], ["Si", 0.7189, 0.0601, 0.8367], ["O", 0.6454, 0.6863, 0.9122], ["O", 0.6339, 0.5303, 0.6358], ["N", 0.8443, 0.1951, 0.6468], ["O", 0.8214, 0.8317, 0.6882], ["O", 0.5171, 0.6427, 0.6885], ["Si", 0.2338, 0.0823, 0.7515], ["O", 0.3536, 0.2009, 0.9595], ["Zr", 0.9726, 0.8963, 0.8779], ["Si", 0.7018, 0.1979, 0.9501], ["Si", 0.3219, 0.5061, 0.9462], ["O", 0.7707, 0.8467, 0.8639], ["O", 0.2714, 0.4007, 0.8617], ["Si", 0.7196, 0.2816, 0.7319], ["O", 0.5655, 0.7196, 0.7434], ["O", 0.6445, 0.293, 0.702], ["O", 0.2302, 0.1357, 0.7191], ["O", 0.1153, 0.7868, 0.6477], ["O", 0.6059, 0.1565, 0.7515], ["O", 0.5718, 0.9289, 0.8492], ["O", 0.0466, 0.0659, 0.903], ["Si", 0.8295, 0.8776, 0.6557], ["Si", 0.2202, 0.6289, 0.7143], ["N", 0.5331, 0.5761, 0.8623], ["Zr", 0.5108, 0.8107, 0.6777], ["Si", 0.0276, 0.6482, 0.6687], ["N", 0.8372, 0.9909, 0.7431], ["N", 0.1441, 0.6468, 0.9099], ["O", 0.7517, 0.3717, 0.8002], ["N", 0.2072, 0.4873, 0.6958]]}, "definitions": "The barrier for holes is the channel's valence edge less the insulator's, and that for electrons is the insulator's conduction edge less the channel's. By our own rule, the glass's valence edge passes over one filled level for every 20 anions, which in oxides usually puts it 0.2 to 0.7 eV under the highest, and with nitrogen can put it further. Its conduction edge passes over up to as many empty levels that are spread over fewer than ten atoms.", "run_times": ["r²SCAN and HSE06 on the channel's crystal (4 atoms): 11 s on 16 vCPUs (Intel Xeon).", "melt, quench and vibrations of the glass with PET-MAD, 6 runs (113 atoms): 2,945 to 4,755 s each on 4 vCPUs (AMD EPYC).", "r²SCAN relaxation of the glass in the DFT code, 6 runs (113 atoms): 124 to 334 s each on 16 vCPUs (AMD EPYC, Intel Xeon).", "levels of the glass in the DFT code, once with HSE06 and twice with dielectric-dependent PBE0, 6 runs (113 atoms): 223 to 421 s each on 16 vCPUs (AMD EPYC, Intel Xeon).", "melt and quench of the insulator on the channel with PET-MAD, 10 runs (289 atoms): 1,328 to 1,519 s each on 16 vCPUs (AMD EPYC).", "r²SCAN relaxation of the stack in the DFT code, 10 runs (379 atoms): 303 to 977 s each on 16 vCPUs (AMD EPYC, Intel Xeon)."]}